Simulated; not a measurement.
{"material": "Pd(001) on LaGaO₃(120) (orthorhombic perovskite structure)", "family": "metal films on oxides and halides", "design": {"metal": "Pd(001)", "substrate": "LaGaO3(120)"}, "interface": "Pd(001) on LaGaO₃(120) (orthorhombic perovskite structure)", "metal_structure": "fcc", "model": "A clean film on a clean face, at 0 K. It is strained to a common cell with at least six of its atoms to a layer, and never to a smaller one or a multiple of that, even where the two lattices match, so it usually meets the face at many different sites. The work of adhesion is the work to part them, or twice the metal's surface energy if that is less. The contact angle follows from it by the Young–Dupré equation.", "method": "r²SCAN+rVV10 with PAW at 450 eV, in the DFT code. The learned potential PET-MAD searched for the face's reconstruction and the film's placing, and DFT relaxed the lowest that it found, with the ceramic's lower half held and the film's outer layers rigid. There is no dipole correction. Each material's crystal and surface energy, and an insulator's band edges, were calculated once beforehand, and aren't among this design's timed runs.", "check_against_measurements": {"summary": "The work of adhesion was compared with published wetting, mostly read at second hand (Harding 1970, Ogino 1973, Li 1992, Gladkikh 2015, and others). Nearly all is of liquid drops, whose works were divided by 0.78, the median ratio of the liquids' measured tensions to the calculated surface energies. On 46 pairs, changes were 0.73 J/m² off, against 0.84 for predicting none, but changes of substrate alone were no better than predicting none, and Fe, Co and Ni on silica came out about 1 J/m² too low. So the least change is supported only for a change of metal. A single contact angle, fitted to all pairs, does better, at 0.60. Pairs that reacted in the laboratory were left out, though some are allowed here, such as Ti on MgO. The angle was not scored, and the height and the barrier are unchecked. Three pairs that were found later, on Y₂O₃ and BaTiO₃, were missed by 0.4 to 0.6 J/m², and leave those figures nearly as they are. Only 16 of the listed crystals were compared, so the rest are unchecked, as are films of Sb, Bi and compounds.", "properties": {"work of adhesion": {"bar": "missed, with an error in a change of 0.73 J/m² where at most 0.45 was allowed, and 73% of signs right where 80% were needed", "least_change_taken_as_resolved": "0.8 J/m²"}}, "failed": {"a work of adhesion's change between two substrates": "an error in a change of 0.68 J/m², against a bar of 0.45 and 0.60 for predicting no change"}}, "work_of_adhesion_J_per_m2": 1.37, "work_to_part_J_per_m2": 1.37, "work_to_part_before_sides_relax_J_per_m2": 1.9, "work_to_part_by_PET_MAD_J_per_m2": 0.92, "given_back_as_sides_relax_J_per_m2": {"film": 0.11, "ceramic": 0.43}, "contact_angle_degrees": 110, "metal_surface_energy_J_per_m2": 2.1, "ceramic_surface_energy_mean_of_both_faces_J_per_m2": 1.56, "first_layer_above_highest_ceramic_atom_angstrom": 1.61, "first_layer_to_nearest_ceramic_atom": {"Pd–O": {"least_angstrom": 1.99, "mean_angstrom": 2.65, "film_atoms": 10, "film_atoms_near_the_least": 5, "near_means_within_angstrom": 0.35}, "Pd–La": {"least_angstrom": 2.87, "mean_angstrom": 3.38, "film_atoms": 10, "film_atoms_near_the_least": 4, "near_means_within_angstrom": 0.35}, "Pd–Ga": {"least_angstrom": 2.51, "mean_angstrom": 3.19, "film_atoms": 10, "film_atoms_near_the_least": 4, "near_means_within_angstrom": 0.35}}, "in_the_top_angstrom_of_a_cell_of_the_bare_face": "2 O and 1 La", "area_angstrom2": 74.0, "film_principal_strains": [0.0007, -0.0241], "angle_as_laid_between_film_shortest_in_plane_bond_and_face_shortest_repeat_degrees": 0.0, "k_mesh": [5, 2, 1], "electron_barrier_with_HSE06_edges_eV": 2.98, "ceramic_HSE06_gap_on_its_mesh_eV": 5.53, "barrier_range_over_the_middle_atoms_eV": 0.54, "barrier_definition": "The bulk's HSE06 conduction edge, lined up on the electrostatic potential at the slab's middle atoms, less the slab's r²SCAN+rVV10 Fermi level. The range is the span of those atoms' line-ups. That span is between single sites of a thin, relaxed slab, and isn't the mean's error. In 173 test designs the innermost atoms alone moved the mean by at most about 0.25 eV.", "bulk_HSE06_and_r2SCAN_edges_seconds_on_16_CPUs": 175, "crystals": ["LaGaO₃ is indexed in Pnma, with a = 5.481 Å, b = 7.755 Å, c = 5.508 Å, as DFT relaxed it. It started from the Crystallography Open Database's entry 1526869, which PET-MAD relaxed first."], "structure_relaxed_by_PET_MAD": {"cell_angstrom": [[0.0, 5.508, 0.0], [-13.428, 0.0, 0.0], [0.0, 0.0, 28.044]], "elements": ["O", "O", "La", "O", "Ga", "Ga", "O", "La", "O", "O", "O", "O", "La", "O", "Ga", "Ga", "O", "La", "O", "O", "O", "O", "La", "O", "Ga", "Ga", "O", "La", "O", "O", "O", "O", "La", "O", "Ga", "Ga", "O", "La", "O", "O", "O", "O", "La", "O", "Ga", "Ga", "O", "La", "O", "O", "O", "O", "La", "O", "Ga", "Ga", "O", "La", "O", "O", "Pd", "Pd", "Pd", "Pd", "Pd", "Pd", "Pd", "Pd", "Pd", "Pd", "Pd", "Pd", "Pd", "Pd", "Pd", "Pd", "Pd", "Pd", "Pd", "Pd", "Pd", "Pd", "Pd", "Pd", "Pd", "Pd", "Pd", "Pd", "Pd", "Pd", "Pd", "Pd", "Pd", "Pd", "Pd", "Pd", "Pd", "Pd", "Pd", "Pd"], "positions_angstrom": [[-12.5, 0.548, 5.5], [-5.732, 4.667, 5.714], [-1.047, 5.444, 6.384], [-7.574, 2.326, 6.558], [-11.152, 5.506, 6.522], [-4.421, 0.019, 6.577], [-0.87, 3.146, 6.55], [-7.69, 0.042, 6.486], [-3.196, 1.364, 6.61], [-9.814, 4.277, 6.776], [-10.318, 1.453, 7.332], [-3.433, 4.195, 7.437], [-12.398, 2.671, 7.899], [-5.589, 0.497, 8.012], [-2.248, 2.703, 7.809], [-8.956, 2.759, 7.796], [-12.283, 5.054, 8.016], [-5.59, 2.873, 7.903], [-1.051, 1.226, 8.467], [-7.623, 4.105, 8.588], [-8.114, 1.268, 8.983], [-1.228, 4.042, 9.093], [-10.095, 0.018, 9.54], [-3.394, 2.343, 9.405], [-6.724, 0.02, 9.611], [-0.018, 5.489, 9.59], [-10.064, 3.145, 9.445], [-3.258, 5.47, 9.649], [-12.252, 1.498, 10.022], [-5.337, 4.251, 10.165], [-5.862, 1.511, 10.555], [-12.388, 4.225, 10.686], [-7.932, 2.748, 11.012], [-1.154, 0.337, 11.141], [-11.182, 2.766, 11.079], [-4.488, 2.754, 11.058], [-7.756, 5.163, 11.272], [-1.056, 2.75, 11.134], [-9.95, 1.347, 11.547], [-3.114, 3.967, 11.708], [-3.591, 1.24, 12.021], [-10.067, 4.066, 12.088], [-5.67, 0.075, 12.738], [-12.224, 2.378, 12.814], [-2.2, -0.06, 12.815], [-8.964, 5.566, 12.823], [-5.61, 3.239, 12.762], [-12.301, 5.455, 12.876], [-7.847, 1.622, 13.231], [-0.924, 4.07, 13.265], [-1.243, 1.429, 13.597], [-7.931, 4.315, 14.073], [-3.381, 2.692, 14.044], [-10.312, 0.432, 14.104], [-6.775, 2.792, 14.303], [-0.044, 2.748, 14.304], [-3.438, 5.058, 14.23], [-10.055, 2.762, 14.14], [-5.42, 1.51, 14.64], [-12.172, 4.043, 14.965], [-21.591, 4.575, 16.324], [-18.993, 3.963, 16.49], [-16.411, 4.804, 16.313], [-13.691, 4.323, 16.551], [-24.29, 4.259, 16.649], [-21.481, 7.288, 16.523], [-18.82, 6.682, 16.604], [-16.172, 7.424, 16.66], [-13.518, 7.07, 16.545], [-24.247, 6.973, 16.65], [-22.907, 5.636, 18.558], [-20.261, 5.62, 18.568], [-17.574, 5.656, 18.632], [-14.925, 5.706, 18.535], [-12.234, 5.65, 18.616], [-22.917, 2.917, 18.576], [-20.255, 2.89, 18.61], [-17.587, 2.941, 18.621], [-14.869, 2.996, 18.632], [-12.199, 2.887, 18.596], [-21.602, 4.282, 20.598], [-18.916, 4.282, 20.598], [-16.23, 4.282, 20.598], [-13.545, 4.282, 20.598], [-24.287, 4.282, 20.598], [-21.602, 7.035, 20.598], [-18.916, 7.035, 20.598], [-16.23, 7.035, 20.598], [-13.545, 7.035, 20.598], [-24.287, 7.035, 20.598], [-22.944, 5.658, 22.544], [-20.259, 5.658, 22.544], [-17.573, 5.658, 22.544], [-14.887, 5.658, 22.544], [-12.202, 5.658, 22.544], [-22.944, 2.905, 22.544], [-20.259, 2.905, 22.544], [-17.573, 2.905, 22.544], [-14.887, 2.905, 22.544], [-12.202, 2.905, 22.544]]}, "structure_relaxed_by_DFT": {"cell_angstrom": [[0.0, 5.508, 0.0], [-13.428, 0.0, 0.0], [0.0, 0.0, 28.044]], "elements": ["O", "O", "La", "O", "Ga", "Ga", "O", "La", "O", "O", "O", "O", "La", "O", "Ga", "Ga", "O", "La", "O", "O", "O", "O", "La", "O", "Ga", "Ga", "O", "La", "O", "O", "O", "O", "La", "O", "Ga", "Ga", "O", "La", "O", "O", "O", "O", "La", "O", "Ga", "Ga", "O", "La", "O", "O", "O", "O", "La", "O", "Ga", "Ga", "O", "La", "O", "O", "Pd", "Pd", "Pd", "Pd", "Pd", "Pd", "Pd", "Pd", "Pd", "Pd", "Pd", "Pd", "Pd", "Pd", "Pd", "Pd", "Pd", "Pd", "Pd", "Pd", "Pd", "Pd", "Pd", "Pd", "Pd", "Pd", "Pd", "Pd", "Pd", "Pd", "Pd", "Pd", "Pd", "Pd", "Pd", "Pd", "Pd", "Pd", "Pd", "Pd"], "positions_angstrom": [[-12.5, 0.548, 5.5], [-5.732, 4.667, 5.714], [-1.047, 5.444, 6.384], [-7.574, 2.326, 6.558], [-11.152, 5.506, 6.522], [-4.421, 0.019, 6.577], [-0.87, 3.146, 6.55], [-7.69, 0.042, 6.486], [-3.196, 1.364, 6.61], [-9.814, 4.277, 6.776], [-10.318, 1.453, 7.332], [-3.433, 4.195, 7.437], [-12.398, 2.671, 7.899], [-5.589, 0.497, 8.012], [-2.248, 2.703, 7.809], [-8.956, 2.759, 7.796], [-12.283, 5.054, 8.016], [-5.59, 2.873, 7.903], [-1.051, 1.226, 8.467], [-7.623, 4.105, 8.588], [-8.114, 1.268, 8.983], [-1.228, 4.042, 9.093], [-10.095, 0.018, 9.54], [-3.394, 2.343, 9.405], [-6.724, 0.02, 9.611], [-0.018, 5.489, 9.59], [-10.064, 3.145, 9.445], [-3.258, 5.47, 9.649], [-12.252, 1.498, 10.022], [-5.337, 4.251, 10.165], [-5.867, 1.509, 10.552], [-12.379, 4.228, 10.676], [-7.908, 2.752, 10.997], [-1.149, 0.345, 11.137], [-11.174, 2.763, 11.056], [-4.478, 2.75, 11.044], [-7.76, 5.15, 11.262], [-1.05, 2.747, 11.121], [-9.945, 1.346, 11.554], [-3.107, 3.969, 11.707], [-3.597, 1.24, 12.01], [-10.082, 4.073, 12.092], [-5.654, 0.069, 12.727], [-12.231, 2.357, 12.776], [-2.195, -0.054, 12.804], [-8.951, 5.558, 12.801], [-5.605, 3.241, 12.735], [-12.278, 5.459, 12.822], [-7.825, 1.6, 13.212], [-0.891, 4.105, 13.242], [-1.278, 1.479, 13.563], [-7.929, 4.286, 14.019], [-3.378, 2.7, 14.021], [-10.284, 0.452, 14.109], [-6.77, 2.787, 14.265], [-0.036, 2.759, 14.264], [-3.432, 5.049, 14.221], [-10.05, 2.75, 14.091], [-5.406, 1.527, 14.61], [-12.119, 4.044, 14.878], [-21.592, 4.454, 16.289], [-18.966, 4.09, 16.469], [-16.305, 4.609, 16.307], [-13.616, 4.335, 16.464], [-24.268, 4.328, 16.586], [-21.555, 7.182, 16.494], [-18.905, 6.796, 16.589], [-16.212, 7.233, 16.656], [-13.549, 7.076, 16.466], [-24.28, 7.01, 16.571], [-22.93, 5.658, 18.49], [-20.282, 5.632, 18.514], [-17.572, 5.652, 18.544], [-14.894, 5.683, 18.489], [-12.233, 5.678, 18.535], [-22.929, 2.946, 18.496], [-20.274, 2.91, 18.507], [-17.589, 2.95, 18.527], [-14.89, 3.008, 18.507], [-12.211, 2.917, 18.502], [-21.609, 4.299, 20.488], [-18.923, 4.299, 20.488], [-16.238, 4.299, 20.488], [-13.552, 4.299, 20.488], [-24.294, 4.299, 20.488], [-21.609, 7.053, 20.488], [-18.923, 7.053, 20.488], [-16.238, 7.053, 20.488], [-13.552, 7.053, 20.488], [-24.294, 7.053, 20.488], [-22.952, 5.676, 22.434], [-20.266, 5.676, 22.434], [-17.58, 5.676, 22.434], [-14.895, 5.676, 22.434], [-12.209, 5.676, 22.434], [-22.952, 2.922, 22.434], [-20.266, 2.922, 22.434], [-17.58, 2.922, 22.434], [-14.895, 2.922, 22.434], [-12.209, 2.922, 22.434]]}, "run_times": ["search of a film's placings with PET-MAD (100 atoms): 64 s on 16 vCPUs (AMD EPYC).", "r²SCAN+rVV10 relaxation of a slab, 5 runs (40 to 100 atoms): 36 to 348 s each on 16 vCPUs (AMD EPYC, Intel Xeon).", "r²SCAN+rVV10 levels of a slab (100 atoms): 76 s on 16 vCPUs (AMD EPYC)."]}